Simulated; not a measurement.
{"formula": "AsTeSe4", "space_group": "C2/m", "property": "Bader charges", "method": {"name": "r²SCAN+rVV10, with Bader's analysis of the density", "program": "our DFT code", "known_error": "In our tests on over 100 crystals, our DFT code's and VASP's mean charges of an element differed by 0.01 e in the median, and by about 0.3 e at most, in perchlorates, where our DFT code's match a calculation with all the electrons."}, "notes": ["A Bader charge is not an oxidation state: in a salt it's usually smaller, and in an alloy it also counts how the atoms share the space.", "Our own script averages the atoms' charges, and gives any maximum of the density on a bond between two like atoms of a non-metal or metalloid to those atoms.", "Electrons between the atoms, as in an electride, count as an atom's unless the density has a maximum there.", "The values leave out spin–orbit coupling."], "structure": {"cell": {"a": 12.502, "b": 3.756, "c": 6.497, "beta": 99.77}, "sites": [["As", "2a", 0, 0, 0], ["Te", "2d", 0, 0.5, 0.5], ["Se", "4i", 0.1355, 0, 0.3635], ["Se", "4i", 0.369, 0, 0.1107]], "relaxed_in": "r²SCAN+rVV10", "starting_structure": "a calculated one from the Alexandria database"}, "values": {"mean_charges_e": {"As": 0.63, "Te": 0.87, "Se": -0.38}, "mean_basin_volumes_Å3": {"As": 16.6, "Te": 21.2, "Se": 28.1}}, "ground_state": {"method": "r²SCAN+rVV10", "program": "our DFT code", "energy_above_hull_meV_per_atom": 70, "magnetic_order": "none"}, "run_times": {"this_property": ["Our DFT code, r²SCAN+rVV10 single point with Bader charges (6 atoms, 640 k-points): 12 s on 16 vCPUs (AMD EPYC)."]}}